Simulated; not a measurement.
{"formula": "AgMnOSe", "space_group": "P4/nmm", "property": "magnetic moments under pressure", "method": {"name": "r²SCAN, from cells of slightly less and more volume with the shape and atoms relaxed, at 0 K", "program": "dft", "known_error": "In our tests of r²SCAN on three strongly magnetic metals, the net moment's fall with pressure was within 12% of the measured one in two of them, but three times too small in YFe₂, and in 29 crystals whose d ln m/d ln V was 1 or more, another meta-GGA found no magnetic order in half, and typically differed by a factor of two in the rest."}, "notes": ["The remaining notes are on the crystal's structure and ground state.", "Without a U, r²SCAN can turn an insulating sulfide or selenide with moments into a metal, as r²SCAN did GaV₄S₈ in our tests, though most such metals had no gap in HSE06 either.", "r²SCAN can give a metal moments that are too large, or that the real one lacks, and can choose the wrong order."], "values": {"log_moment_slope_with_log_volume": 0.44, "hydrostatic_bulk_modulus_GPa": 72.3}, "structure": {"origin_choice": 2, "cell": {"a": 3.983, "c": 9.545}, "sites": [["Ag", "2a", 0.75, 0.25, 0], ["Mn", "2c", 0.25, 0.25, 0.4551], ["O", "2b", 0.75, 0.25, 0.5], ["Se", "2c", 0.25, 0.25, 0.1873]], "relaxed_in": "r²SCAN", "starting_structure": "a calculated one from the Open Quantum Materials Database"}, "ground_state": {"method": "r²SCAN", "program": "dft", "energy_above_hull_meV_per_atom": 150, "magnetic_order": "antiferromagnetic"}, "notes_on_the_results": {"notes": ["With 2% less and more volume (steps of 0.02 in ln V), and the shape and atoms relaxed, in the same magnetic order, the pressure changes by +1.52 and −1.37 GPa, which is a bulk modulus of 72.3 GPa. Each 1% of volume changes a by 0.24% and c by 0.53%.", "The integral of the spin density's size, which is 1.16 μB per atom, changes by −0.90% when squeezed and by +0.86% when stretched, so d ln m/d ln V is 0.44."]}, "run_times": {"this_property": ["r²SCAN relaxation in a fixed cell, 5 runs (8 atoms, 588 k-points, spin-polarised): from 17 s (3 steps) to 29 s (2 steps) on 16 vCPUs, summing to 2.0 min."]}}